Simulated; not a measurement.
{"formula": "C11H17N5O5", "space_group": "C2", "property": "spin–orbit splittings at the band edges", "method": {"name": "r²SCAN with spin–orbit coupling", "program": "dft", "known_error": "In our tests on 11 semiconductors with no atom heavier than tellurium, r²SCAN's split-off energies were typically 5% under the measured ones (in Carrier and Wei, arXiv:cond-mat/0403409), while its gaps are usually too narrow, and its spin splittings have had only one test against measurement (Sakano et al., arXiv:1205.3005)."}, "notes": ["The bands, and so the gap, were made self-consistent with spin–orbit coupling, with no atom moved.", "Coordinates of k are in the reciprocal axes of the conventional cell.", "The remaining notes are on the crystal's structure and ground state.", "In a crystal of molecules, the gap in r²SCAN+rVV10 was typically 35 to 45% narrower than by G₀W₀ in our tests."], "caution": "The crystal's structure or ground state is in some doubt; see the notes after the results.", "structure": {"cell": {"a": 17.122, "b": 7.215, "c": 10.317, "beta": 93.63}, "sites": [["C", "4c", 0.0497, 0.0169, 0.3412], ["C", "4c", 0.0736, 0.9327, 0.7517], ["C", "4c", 0.1117, 0.8369, 0.8712], ["C", "4c", 0.114, 0.5285, 0.4243], ["C", "4c", 0.1211, 0.1124, 0.7515], ["C", "4c", 0.1227, 0, 0.9653], ["C", "4c", 0.1598, 0.5358, 0.6406], ["C", "4c", 0.1867, -0.0251, 0.0709], ["C", "4c", 0.1932, 0.5492, 0.3922], ["C", "4c", 0.2345, 0.5658, 0.2806], ["C", "4c", 0.249, 0.0675, 0.5035], ["H", "4c", -0.0016, 0.5139, 0.374], ["H", "4c", 0.0267, 0.1376, 0.3906], ["H", "4c", 0.052, 0.8989, 0.4081], ["H", "4c", 0.0594, 0.5149, 0.2416], ["H", "4c", 0.0769, 0.3657, 0.9931], ["H", "4c", 0.0674, 0.033, 0.0082], ["H", "4c", 0.0777, 0.8536, 0.6618], ["H", "4c", 0.087, 0.2258, 0.7062], ["H", "4c", 0.0853, 0.6371, -0.0102], ["H", "4c", 0.1084, 0.0492, 0.314], ["H", "4c", 0.1315, 0.3135, 0.1099], ["H", "4c", 0.1437, 0.5274, 0.741], ["H", "4c", 0.1703, 0.7892, 0.8481], ["H", "4c", 0.1686, 0.8633, 0.1349], ["H", "4c", 0.2172, 0.5603, 0.1785], ["H", "4c", 0.2178, 0.1117, 0.2336], ["H", "4c", 0.2412, 0.9318, 0.0287], ["O", "4c", -0.0045, 0.9725, 0.7749], ["O", "4c", 0.0647, 0.6904, 0.9083], ["O", "4c", 0.0929, 0.4082, 0.0795], ["O", "4c", 0.1438, 0.1528, 0.8816], ["O", "4c", 0.1982, 0.1421, 0.1423], ["N", "4c", 0.0532, 0.5194, 0.3386], ["N", "4c", 0.0999, 0.5218, 0.5516], ["N", "4c", 0.1779, 0.0944, 0.5462], ["N", "4c", 0.1906, 0.0926, 0.6766], ["N", "4c", 0.2349, 0.5599, 0.6237]], "relaxed_in": "r²SCAN+rVV10", "starting_structure": "a measured one from the Crystallography Open Database"}, "values": {"r²SCAN_gap_without_the_coupling_eV": 3.28, "r²SCAN_gap_with_the_coupling_eV": 3.28, "valence_top_at": "Γ", "conduction_bottom_at": "near k = (0.42, 0, −0.27)", "valence_spin_splitting_meV": 0, "valence_spin_splitting_coefficient_α_eV_Å": "under 0.05", "conduction_spin_splitting_meV": 0}, "ground_state": {"method": "r²SCAN+rVV10", "program": "dft", "energy_above_hull_meV_per_atom": 239, "magnetic_order": "none"}, "notes_on_the_results": {"notes": ["Without the coupling, neither edge is a threefold level that lies clear of the other bands, so no split-off energy is given.", "Spins at the valence edge: the band's two branches lie within 1 meV of each other. Near Γ they have no splitting that is linear in k, or one with a coefficient under 0.05 eV Å.", "Spins at the conduction edge: the band's two branches lie within 1 meV of each other. The edge is a valley away from the k-points at which time reversal makes them meet, so it has no linear coefficient.", "The remaining notes are on the crystal's structure and ground state.", "The crystal's relaxation moved far from the starting structure.", "Its volume ends 7% smaller than in the measured structure from which it began. The calculation leaves out thermal and zero-point expansion."]}, "run_times": {"this_property": ["r²SCAN single point, 2 runs (76 atoms): 10 s (24 k-points) and 58 s (60 k-points) on 16 vCPUs.", "r²SCAN single point with band energies, 2 runs (76 atoms, 24 k-points): 50 s (bands at 23 k-points) and 67 s (bands at 52 k-points) on 16 vCPUs (Intel Xeon).", "r²SCAN+SOC single point with band energies (76 atoms, 24 k-points, with a search for the band edges over many further k-points): 1.8 min on 16 vCPUs (AMD EPYC).", "Together these used 78 vCPU-minutes."]}}